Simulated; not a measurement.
{"subject": "A step of wet etching: the Si–Si bond of SiH–Si at a corner of a ten-atom cage cut from silicon and capped with H, as on a (111) face, attacked in water by HF₂⁻, with 3 further water molecules", "context": "The cluster is a free molecule that stands for one site of silicon, with no lattice to hold it. The etchant is met in buffered and dilute HF. Clusters and etchants are crossed systematically, so this needn't be a workable etch, and one step's rate isn't a film's etch rate.", "cluster_smiles": "[SiH2]1[SiH]2[SiH2][SiH]3[SiH2][SiH]1[SiH2][SiH:1]([SiH2]2)[SiH2:2]3", "etchant_smiles": "[F-:3].F", "numbered_atoms": "1 is the centre, 2 leaves it, and 3 or an atom like it attacks. Protons on N, O, S and halogens are free to move, so the names are of the starting forms.", "total_charge": -1, "method": {"search": "A learned potential (OrbMol-v2), with a correction for the solvent that we fitted to DFT, searched at random for the complexes, intermediates and saddles, with protons passing directly or by way of the other molecules. It kept only paths on which the named etchant breaks the named bond, though a water may bind the centre too, and which leave the cluster's other bonds whole. So an attack by another of the molecules, on another bond or on a capping group may be faster. Most of that search ran on a quicker network that we taught to copy the potential, which then refined the lowest. All structures are closed shells, so no path by way of radicals, or of the solid's own electrons and holes, was searched.", "structures_and_vibrations": "B3LYP-D4 in PySCF, in a C-PCM continuum of water with SMD's radii (but at least 2 Å for metals), then converged the lowest candidates, followed each saddle downhill to both its ends by relaxations in short steps, and gave the vibrations, by differences of its forces. Its basis is def2-SVP on H to F, and def2-TZVP on heavier atoms without the main groups' f functions, with diffuse functions on N, chalcogens and halogens. Every structure, vibration and energy here is from DFT or beyond. ", "energies": "Final energies are single points by PySCF, in the def2-TZVPD basis with density fitting, in SMD's continuum of water at 25 °C, with SMD18's radii for Br and I and at least 2 Å for each metal. Elements past Kr have def2's scalar-relativistic core potentials, and there is no other relativity, no spin–orbit coupling and no counterpoise correction. The second continuum is C-PCM, with 1.2 times the van der Waals radii (1.32 Å for H, and at least 2.4 Å for metals) and no surface tensions. The values in a vacuum are on the same structures. There most ions with two or more negative charges don't bind their last electrons, which only the basis holds in. CCSD(T) is a composite estimate of its basis limit in a vacuum, with ωB97M-V's solvation energy added: Hartree–Fock in quadruple zeta, MP2's correlation extrapolated from triple and quadruple zeta (both by PySCF), and Psi4's DLPNO-CCSD(T) less its local MP2 in triple zeta, with its normal cut-offs, but for a tight one on pairs and looser ones on triples. The bases are jun-cc-pV(n+d)Z for H, B to F and Al to Cl, cc-pwCVnZ for the d block, and aug-cc-pwCVnZ less its highest diffuse shell for the heavier p block, with core potentials from Cu on. The d block's outer cores and the heavier p block's d shells are correlated, and other cores are frozen. On 14 small reactions of ours, the local approximation was 0.014 eV (0.6% of their mean size) from canonical CCSD(T) on average, and at most 0.04 eV (3%), and bound every complex a little too weakly.", "charges_and_bond_orders": "Charges, Wiberg's bond orders (both in intrinsic atomic orbitals) and frontier levels are ωB97M-V's in SMD. Atoms are numbered by their lines in that point's own structure, and angles are in degrees.", "free_energies": "A free energy adds to each method's energy the zero-point and thermal terms of a rigid rotor and harmonic oscillator, with Grimme's free-rotor entropy for soft modes, at 1 mol/L. Each state is the lowest arrangement that was found for it, with no symmetry number or entropy of conformers, so values are for one bond. Changes of conformer and of hydrogen bonds, the moves of protons away from an intermediate's centre or within the reactants' and products' complexes, and a metal's uptake of water are all taken to be fast.", "barriers_and_rates": "The barrier is the largest rise in free energy along the path, from the separate reactants, their complex, or any intermediate that is reached before that rise's top. B3LYP-D4, with estimated thermal terms, judges which minima off the path are so reached. But where such a minimum seemed deep enough to raise the barrier, and its way in lay within about 30 kJ/mol of that top, ωB97M-V at 25 °C settles it for all methods. Every method's barrier is along the path that is lowest by ωB97M-V, which needn't be its own lowest. Rates are Eyring's, with no tunnelling or recrossing. The continuum is that of pure water at 25 °C at every temperature, which is a rough stand-in for a hot or concentrated bath, and its own entropy is counted in the energy. Bringing molecules together costs a gas's entropy here, so a barrier from the separate reactants probably grows too fast with temperature, by roughly 15 kJ/mol in 100 K, and these rates give no reliable activation energy."}, "known_errors": "These calculations missed their check against measurements, in every method. On 31 measured rates of molecules in water, ωB97M-V's barriers are 13 kJ/mol (17%) off on average, which is over a hundredfold in rate. It orders 49 of 53 clearly different pairs of molecules' rates rightly, but its differences are about as far off as the measured ones are large. Against 19 etch rates of Si, Ge and their compounds, each taken as one site's barrier, it's 27 kJ/mol (30%) off, and orders only 16 of 21 clear pairs rightly, so it doesn't predict selectivities. Its 22 activation energies are 30 kJ/mol (51%) too low on average. No molecule tested an oxidation, fluoride's attack on Si, or any bond of Si or Ge but Si–O, and nothing tested HfO₂, ZrO₂, a low-k film or any III–V compound but AlN. For Si–Si and Si–H bonds, ωB97M-V's barriers are 4 kJ/mol (5%) off on average against five etch rates of silicon, in baths with no oxidant. In our own tests, three new searches in place of the one, with an earlier and less thorough way of following them up, moved 102 barriers by 4 kJ/mol (6%) on average, 13 of them by over 10, and by at most 26. Converging and vibrating the structures again in a triple-zeta basis on every atom moved 21 smaller cases' barriers by 1.2 kJ/mol (1.4%) on average, and by at most 4. The forces leave out the grid's response. Adding it, on a finer grid, moved 34 structures' free energies by 0.3 kJ/mol on average (0.4% of a typical barrier), and by at most 3.", "separate_reactants": {"about": "The zero of every level is the cluster alone at 1 mol/L, and the etchant together with its waters at 1 mol/L, each in the continuum. The etchant's waters are arranged as in a further search, for forms with fewer hydrogen bonds, whose softer vibrations lower the free energy. ", "cluster": {"centre": "Si8", "centre's_charge": 0.03, "centre's_neighbours": [{"atoms": "Si8–Si10", "group": "SiH₂(Si), which leaves", "length_ang": 2.347, "bond_order": 0.99, "charge": 0.24}, {"atoms": "Si8–Si7", "group": "SiH₂(Si)", "length_ang": 2.347, "bond_order": 0.99, "charge": 0.24, "angle_from_the_leaving_atom": 109}, {"atoms": "Si8–Si9", "group": "SiH₂(Si)", "length_ang": 2.347, "bond_order": 0.99, "charge": 0.24, "angle_from_the_leaving_atom": 109}, {"atoms": "Si8–H22", "group": "H", "length_ang": 1.492, "bond_order": 0.96, "charge": -0.08, "angle_from_the_leaving_atom": 110}], "highest_filled_eV": -9.508, "lowest_empty_eV": 0.382}, "etchant_with_its_waters": {"molecules": "HF₂⁻ + 3 H₂O", "highest_filled_eV": -11.33, "imaginary_modes_counted_as_real_per_cm": ["52i"]}}, "mechanism": "associative: the centre takes a new group, and the bond breaks afterwards", "lowest_path_found": [{"point": "the reactants' complex", "molecules": "Si₁₀H₁₆ + HF₂⁻ + 3 H₂O", "free_energy_at_25_C_kJ_per_mol": {"ωB97M-V": 39.2, "PBE0-D3(BJ)": 36.4, "r²SCAN-D4": 35.5, "LC-ωPBE-D3(BJ)": 39.1, "ωB97M-V in C-PCM": 43.1}, "energy_without_thermal_terms_by_ωB97M-V_kJ_per_mol": -27.2, "centre": "Si8", "centre's_charge": 0.03, "centre's_neighbours": [{"atoms": "Si8–Si10", "group": "SiH₂(Si), which leaves", "length_ang": 2.346, "bond_order": 0.99, "charge": 0.24}, {"atoms": "Si8–Si7", "group": "SiH₂(Si)", "length_ang": 2.348, "bond_order": 0.99, "charge": 0.24, "angle_from_the_leaving_atom": 108}, {"atoms": "Si8–Si9", "group": "SiH₂(Si)", "length_ang": 2.347, "bond_order": 0.99, "charge": 0.24, "angle_from_the_leaving_atom": 111}, {"atoms": "Si8–H27", "group": "H", "length_ang": 1.492, "bond_order": 0.96, "charge": -0.08, "angle_from_the_leaving_atom": 110}]}, {"point": "saddle 1", "what": "Between the two ends of its descents, Si8–F12 forms, H32 moves from O13 to F11 and H33 moves from F12 to O13.", "unstable_mode_per_cm": "154i", "that_mode_mostly_changes": ["Si8–F12", "F11–H32", "O13–H32", "F12–H33"], "free_energy_at_25_C_kJ_per_mol": {"ωB97M-V": 82.0, "PBE0-D3(BJ)": 83.0, "r²SCAN-D4": 75.2, "LC-ωPBE-D3(BJ)": 90.8, "ωB97M-V in C-PCM": 79.3}, "energy_without_thermal_terms_by_ωB97M-V_kJ_per_mol": 11.8, "centre": "Si8", "centre's_charge": 0.26, "centre's_neighbours": [{"atoms": "Si8–Si10", "group": "SiH₂(Si), which leaves", "length_ang": 2.344, "bond_order": 0.98, "charge": 0.23}, {"atoms": "Si8–Si7", "group": "SiH₂(Si)", "length_ang": 2.43, "bond_order": 0.86, "charge": 0.11, "angle_from_the_leaving_atom": 96}, {"atoms": "Si8–Si9", "group": "SiH₂(Si)", "length_ang": 2.343, "bond_order": 0.98, "charge": 0.23, "angle_from_the_leaving_atom": 122}, {"atoms": "Si8–F12", "group": "F", "length_ang": 2.152, "bond_order": 0.16, "charge": -0.7, "hydrogen_bonds_accepted": 1, "angle_from_the_leaving_atom": 85}, {"atoms": "Si8–H27", "group": "H", "length_ang": 1.489, "bond_order": 0.93, "charge": -0.12, "angle_from_the_leaving_atom": 117}], "other_changing_bonds": [{"atoms": "F11–H32", "length_ang": 1.165, "bond_order": 0.39}, {"atoms": "F12–H33", "length_ang": 1.448, "bond_order": 0.19}, {"atoms": "O13–H32", "length_ang": 1.185, "bond_order": 0.45}, {"atoms": "O13–H33", "length_ang": 1.028, "bond_order": 0.65}]}, {"point": "intermediate 1", "what": "an adduct", "molecules": "Si₁₀H₁₆F⁻ + HF + 3 H₂O", "free_energy_at_25_C_kJ_per_mol": {"ωB97M-V": 71.5, "PBE0-D3(BJ)": 74.2, "r²SCAN-D4": 67.4, "LC-ωPBE-D3(BJ)": 85.7, "ωB97M-V in C-PCM": 68.2}, "energy_without_thermal_terms_by_ωB97M-V_kJ_per_mol": 0.2, "centre": "Si8", "centre's_charge": 0.39, "centre's_neighbours": [{"atoms": "Si8–Si10", "group": "SiH₂(Si), which leaves", "length_ang": 2.349, "bond_order": 0.96, "charge": 0.2}, {"atoms": "Si8–Si7", "group": "SiH₂(Si)", "length_ang": 2.348, "bond_order": 0.96, "charge": 0.2, "angle_from_the_leaving_atom": 123}, {"atoms": "Si8–Si9", "group": "SiH₂(Si)", "length_ang": 2.491, "bond_order": 0.78, "charge": 0.05, "angle_from_the_leaving_atom": 92}, {"atoms": "Si8–F11", "group": "F", "length_ang": 1.905, "bond_order": 0.27, "charge": -0.67, "hydrogen_bonds_accepted": 1, "angle_from_the_leaving_atom": 90}, {"atoms": "Si8–H27", "group": "H", "length_ang": 1.494, "bond_order": 0.9, "charge": -0.14, "angle_from_the_leaving_atom": 118}]}, {"point": "saddle 2", "what": "Between the two ends of its descents, Si8–Si10 breaks and H32 moves from F12 to Si10.", "unstable_mode_per_cm": "96i", "that_mode_mostly_changes": ["Si10–H32", "Si8–Si10"], "free_energy_at_25_C_kJ_per_mol": {"ωB97M-V": 122.6, "PBE0-D3(BJ)": 134.8, "r²SCAN-D4": 125.6, "LC-ωPBE-D3(BJ)": 148.0, "ωB97M-V in C-PCM": 122.8}, "energy_without_thermal_terms_by_ωB97M-V_kJ_per_mol": 64.6, "centre": "Si8", "centre's_charge": 0.69, "centre's_neighbours": [{"atoms": "Si8–Si10", "group": "SiH₂(Si), which leaves", "length_ang": 3.54, "bond_order": 0.08, "charge": -0.22}, {"atoms": "Si8–Si7", "group": "SiH₂(Si)", "length_ang": 2.362, "bond_order": 0.97, "charge": 0.19, "angle_from_the_leaving_atom": 83}, {"atoms": "Si8–Si9", "group": "SiH₂(Si)", "length_ang": 2.367, "bond_order": 0.96, "charge": 0.2, "angle_from_the_leaving_atom": 81}, {"atoms": "Si8–F11", "group": "F", "length_ang": 1.68, "bond_order": 0.55, "charge": -0.59, "hydrogen_bonds_accepted": 1, "angle_from_the_leaving_atom": 172}, {"atoms": "Si8–H27", "group": "H", "length_ang": 1.479, "bond_order": 0.93, "charge": -0.13, "angle_from_the_leaving_atom": 70}], "other_changing_bonds": [{"atoms": "Si10–H32", "length_ang": 1.999, "bond_order": 0.35}, {"atoms": "F12–H32", "length_ang": 1.049, "bond_order": 0.51}], "other_imaginary_modes_counted_as_real_per_cm": ["6i"]}, {"point": "the products' complex", "molecules": "Si₁₀H₁₇F₂⁻ + 3 H₂O", "free_energy_at_25_C_kJ_per_mol": {"ωB97M-V": -33.4, "PBE0-D3(BJ)": 4.3, "r²SCAN-D4": -17.6, "LC-ωPBE-D3(BJ)": -6.8, "ωB97M-V in C-PCM": -31.0}, "energy_without_thermal_terms_by_ωB97M-V_kJ_per_mol": -101.4, "centre": "Si8", "centre's_charge": 0.82, "centre's_neighbours": [{"atoms": "Si8–Si10", "group": "SiH₃(Si), which leaves", "length_ang": 4.685, "bond_order": 0, "charge": 0.4}, {"atoms": "Si8–Si7", "group": "SiH₂(Si)", "length_ang": 2.353, "bond_order": 0.95, "charge": 0.18}, {"atoms": "Si8–Si9", "group": "SiH₂(Si)", "length_ang": 2.353, "bond_order": 0.95, "charge": 0.18}, {"atoms": "Si8–F11", "group": "F", "length_ang": 1.922, "bond_order": 0.31, "charge": -0.63, "hydrogen_bonds_accepted": 2}, {"atoms": "Si8–F12", "group": "F", "length_ang": 1.743, "bond_order": 0.45, "charge": -0.67, "hydrogen_bonds_accepted": 0}, {"atoms": "Si8–H27", "group": "H", "length_ang": 1.487, "bond_order": 0.91, "charge": -0.17}]}], "barrier": {"at_25_C_kJ_per_mol": {"ωB97M-V": 122.6, "PBE0-D3(BJ)": 134.8, "r²SCAN-D4": 125.6, "LC-ωPBE-D3(BJ)": 148.0, "ωB97M-V in C-PCM": 122.8}, "range_over_the_methods_kJ_per_mol": 25.4, "that_range_as_percent_of_ωB97M-V's_barrier": 21, "by_ωB97M-V_it_runs": "from the separate reactants to saddle 2", "its_parts_by_ωB97M-V_kJ_per_mol": {"energy_in_a_vacuum": -1.8, "the_continuum": 66.4, "zero_point_energy": 0.5, "thermal_enthalpy": -0.3, "minus_T_times_entropy": 57.8}, "the_same_rise_by_the_structures'_B3LYP-D4_kJ_per_mol": 147.9}, "rates": [{"celsius": 25, "barrier_by_ωB97M-V_kJ_per_mol": 122.6, "log10_of_the_rate_per_second_with_1_mol_per_L_of_etchant": {"ωB97M-V": -8.7, "PBE0-D3(BJ)": -10.8, "r²SCAN-D4": -9.2, "LC-ωPBE-D3(BJ)": -13.1, "ωB97M-V in C-PCM": -8.7}, "log10_of_the_dilute_rate_constant_from_the_separate_reactants_by_ωB97M-V_L_per_mol_s": -8.7}, {"celsius": 80, "barrier_by_ωB97M-V_kJ_per_mol": 133.2, "log10_of_the_rate_per_second_with_1_mol_per_L_of_etchant": {"ωB97M-V": -6.8, "PBE0-D3(BJ)": -8.6, "r²SCAN-D4": -7.3, "LC-ωPBE-D3(BJ)": -10.6, "ωB97M-V in C-PCM": -6.9}}], "net_reaction": {"about": "That bond's reaction with the neutral reagent, between separate molecules in the continuum with no explicit water, each at 1 mol/L but for water, which is pure. Against eight measured equilibria, ωB97M-V's net reactions are 28 kJ/mol (109%) too favourable for the four in which HF replaces a borate's OH, and 6 (47%) off on average for the rest. Against the NBS tables (Wagman et al., J. Phys. Chem. Ref. Data 11, Suppl. 2, 1982), ωB97M-V in SMD hydrates a lone HF 14 kJ/mol (43%) too weakly, and a water 4 kJ/mol (16%) too strongly, which by itself makes the side with HF too high.", "smiles": "F + [SiH2]1[SiH]2[SiH2][SiH]3[SiH2][SiH]1[SiH2][SiH]([SiH2]2)[SiH2]3 >> F[SiH]1[SiH2][SiH]2[SiH2][SiH]([SiH3])[SiH2][SiH]([SiH2]1)[SiH2]2", "free_energy_at_25_C_kJ_per_mol": {"ωB97M-V": -56.3, "PBE0-D3(BJ)": -34.9, "r²SCAN-D4": -51.8, "LC-ωPBE-D3(BJ)": -38.6, "CCSD(T)": -46.2, "ωB97M-V in C-PCM": -55.8}, "energy_without_thermal_terms_by_ωB97M-V_kJ_per_mol": -82.7}, "other_saddles_or_held_points": {"about": "These are the structures' own B3LYP-D4 energies, with no thermal terms, above the reactants' complex. None is on the paths above.", "list": [{"between": ["intermediate 1", "an intermediate with the bond broken and a new group on the centre"], "is_a_saddle": true, "energy_kJ_per_mol": 106.6, "changing_bonds_ang": ["Si–Si 3.67"]}]}, "starts_in_the_search": 9047, "series": ["A bond at a corner of a ten-atom cage cut from silicon and capped with H, as on a (111) face, in which what changes is the centre's groups", "Si–Si bonds of a centre with H in cages cut from silicon, in which what changes is the site", "MH–M′ in a ten-atom cage, as on a (111) face, in which what changes is the elements", "SiH–Si at a corner of a ten-atom cage cut from silicon and capped with H, as on a (111) face with each etchant"], "structures_ang": {"the separate cluster": ["Si 2.608 -0.470 -0.555", "Si 1.339 -1.629 1.045", "Si -0.480 -2.666 -0.016", "Si -1.821 -1.046 -1.058", "Si -0.543 0.114 -2.649", "Si 1.279 1.159 -1.601", "Si 0.479 2.664 0.014", "Si -0.793 1.516 1.619", "Si 0.545 -0.113 2.651", "Si -2.605 0.468 0.556", "H 3.126 -1.426 -1.574", "H 3.776 0.179 0.103", "H 2.189 -2.660 1.708", "H -1.287 -3.418 0.986", "H 0.016 -3.638 -1.030", "H -2.979 -1.706 -1.727", "H -0.052 -0.833 -3.688", "H -1.392 1.138 -3.322", "H 2.089 1.896 -2.615", "H -0.364 3.701 -0.643", "H 1.624 3.352 0.674", "H -1.299 2.478 2.642", "H -0.253 -0.840 3.678", "H 1.694 0.539 3.339", "H -3.433 -0.253 1.562", "H -3.466 1.494 -0.097"], "the reactants' complex": ["Si 0.980 -2.134 -3.484", "Si 2.015 -0.650 -1.989", "Si 0.827 1.375 -1.966", "Si -1.389 0.993 -1.298", "Si -2.403 -0.503 -2.796", "Si -1.229 -2.535 -2.801", "Si -1.222 -3.445 -0.636", "Si -0.201 -1.953 0.863", "Si 2.009 -1.602 0.156", "Si -1.418 0.052 0.852", "F -0.887 1.450 4.898", "F -1.425 3.360 3.766", "O 1.373 0.299 3.870", "O 0.088 3.895 1.668", "O 2.216 2.192 1.975", "H 1.738 -3.416 -3.527", "H 0.984 -1.556 -4.858", "H 3.421 -0.401 -2.424", "H 1.482 2.331 -1.030", "H 0.847 1.983 -3.326", "H -2.138 2.283 -1.290", "H -3.818 -0.736 -2.391", "H -2.410 0.076 -4.168", "H -1.881 -3.489 -3.744", "H -2.622 -3.717 -0.205", "H -0.488 -4.741 -0.643", "H -0.208 -2.546 2.232", "H 2.725 -2.908 0.118", "H 2.732 -0.714 1.106", "H -2.827 -0.232 1.245", "H -0.854 1.012 1.832", "H -1.153 2.383 4.343", "H 1.669 0.939 3.185", "H 0.555 0.696 4.239", "H -0.513 3.692 2.429", "H -0.424 3.676 0.875", "H 1.449 2.798 1.815", "H 2.400 1.793 1.112"], "saddle 1": ["Si -3.742 0.431 -0.685", "Si -1.568 0.086 -1.499", "Si -0.300 2.005 -1.041", "Si -0.271 2.426 1.266", "Si -2.477 2.695 2.017", "Si -3.629 0.688 1.644", "Si -2.419 -1.089 2.605", "Si -0.155 -1.425 1.787", "Si -0.762 -1.850 -0.435", "Si 0.685 0.652 2.476", "F 5.142 -0.914 -0.947", "F 1.856 -1.832 1.136", "O 2.914 -0.314 -0.509", "O 4.603 -1.590 -3.479", "O 2.026 -0.741 -3.020", "H -4.362 1.632 -1.315", "H -4.589 -0.743 -1.043", "H -1.612 -0.135 -2.976", "H 1.083 1.882 -1.572", "H -0.935 3.165 -1.732", "H 0.503 3.678 1.524", "H -2.460 3.030 3.470", "H -3.138 3.829 1.309", "H -5.015 0.806 2.192", "H -2.453 -0.837 4.083", "H -3.267 -2.310 2.411", "H 0.122 -2.599 2.660", "H -1.899 -2.819 -0.438", "H 0.311 -2.461 -1.267", "H 2.168 0.771 2.416", "H 0.300 0.864 3.904", "H 4.043 -0.619 -0.694", "H 2.475 -0.952 0.167", "H 2.462 -0.450 -1.387", "H 5.109 -1.030 -4.086", "H 4.914 -1.342 -2.574", "H 1.429 -1.504 -3.056", "H 2.907 -1.084 -3.310"], "intermediate 1": ["Si -1.561 0.292 -3.508", "Si 0.735 0.351 -3.977", "Si 1.519 -1.807 -3.506", "Si 1.352 -2.143 -1.191", "Si -0.904 -2.029 -0.563", "Si -1.819 0.037 -1.190", "Si -0.746 1.864 -0.171", "Si 1.586 1.604 -0.069", "Si 1.809 1.875 -2.535", "Si 2.634 -0.498 -0.104", "F 1.490 1.521 1.832", "F 0.288 -0.153 5.397", "O -2.428 0.245 5.501", "O -2.445 -0.185 2.774", "O 0.242 -0.410 3.038", "H -2.221 1.562 -3.929", "H -2.235 -0.816 -4.245", "H 0.927 0.633 -5.434", "H 2.947 -1.954 -3.914", "H 0.743 -2.845 -4.244", "H 1.884 -3.495 -0.839", "H -1.658 -3.116 -1.253", "H -1.049 -2.260 0.900", "H -3.271 0.053 -0.838", "H -1.395 2.109 1.151", "H -1.071 3.056 -1.012", "H 2.435 2.821 0.106", "H 1.333 3.225 -2.992", "H 3.245 1.847 -2.980", "H 3.917 -0.391 -0.862", "H 2.996 -1.021 1.247", "H 0.713 0.338 2.576", "H -2.857 -0.452 6.021", "H -1.465 0.085 5.603", "H -2.680 0.642 2.325", "H -2.570 -0.003 3.737", "H -0.723 -0.322 2.813", "H 0.304 -0.261 4.336"], "saddle 2": ["Si -1.582 -2.900 -1.354", "Si -0.204 -3.476 0.454", "Si 2.001 -3.734 -0.305", "Si 2.794 -1.704 -1.157", "Si 1.459 -1.205 -3.014", "Si -0.774 -0.936 -2.347", "Si -0.968 0.882 -0.871", "Si -0.755 0.388 1.429", "Si -0.510 -1.859 2.131", "Si 2.646 -0.082 0.566", "F -2.286 0.760 2.010", "F 1.860 2.843 0.518", "O -2.345 3.513 2.721", "O -0.463 4.364 0.856", "O -2.047 4.663 -1.371", "H -1.590 -4.002 -2.357", "H -2.985 -2.701 -0.891", "H -0.682 -4.768 1.034", "H 1.992 -4.846 -1.303", "H 2.849 -4.183 0.837", "H 4.182 -1.938 -1.668", "H 1.898 0.064 -3.665", "H 1.521 -2.272 -4.057", "H -1.615 -0.609 -3.538", "H -0.050 1.967 -1.290", "H -2.360 1.411 -1.001", "H 0.099 1.325 2.191", "H 0.508 -1.965 3.208", "H -1.834 -2.167 2.751", "H 4.124 0.152 0.794", "H 2.380 -1.014 1.725", "H 1.974 1.800 0.499", "H -2.056 3.597 3.643", "H -2.482 2.557 2.593", "H 0.296 3.752 0.790", "H -1.052 4.007 1.559", "H -2.479 3.810 -1.528", "H -1.464 4.506 -0.588"], "the products' complex": ["Si 0.077 1.509 -1.267", "Si 0.765 1.738 0.963", "Si 3.102 1.510 0.957", "Si 3.807 -0.534 0.041", "Si 2.827 -0.906 -2.060", "Si 0.491 -0.676 -2.009", "Si -0.515 -2.353 -0.692", "Si -1.351 -1.561 1.360", "Si -0.276 0.229 2.445", "Si 3.276 -2.281 1.507", "F -2.189 -0.198 0.296", "F -0.666 -2.824 2.347", "O -3.379 2.146 0.810", "O -3.568 -0.256 -2.075", "O -4.503 2.391 -1.694", "H -1.329 1.935 -1.478", "H 0.929 2.423 -2.087", "H 0.478 3.136 1.410", "H 3.693 2.617 0.150", "H 3.644 1.635 2.340", "H 5.292 -0.507 -0.116", "H 3.396 0.080 -3.024", "H 3.212 -2.264 -2.539", "H 0.018 -0.805 -3.421", "H 0.452 -3.480 -0.545", "H -1.651 -2.884 -1.506", "H -2.736 -1.923 1.764", "H 0.726 -0.206 3.461", "H -1.297 1.030 3.185", "H 1.817 -2.308 1.761", "H 3.975 -2.102 2.808", "H 3.678 -3.595 0.937", "H -2.678 2.800 0.951", "H -2.907 1.292 0.674", "H -3.054 -0.304 -1.243", "H -3.953 0.646 -2.049", "H -4.142 2.385 -0.773", "H -5.463 2.465 -1.587"]}, "run_times": ["search by a learned potential (OrbMol-v2) plus a model of solvation (38 atoms): 869 s on 32 vCPUs (AMD EPYC).", "convergence of saddles, with the descents to their ends, by B3LYP-D4 in C-PCM water, in PySCF, 5 runs (38 atoms): 1,579 to 9,788 s each on 16 vCPUs (AMD EPYC, Intel Xeon).", "relaxation of the lowest candidates by B3LYP-D4 in C-PCM water, in PySCF, 5 runs (26 to 38 atoms): 52 to 1,505 s each on 16 vCPUs (AMD EPYC, Intel Xeon).", "vibrations by B3LYP-D4 in C-PCM water, in PySCF, 12 runs (26 to 38 atoms): 543 to 1,977 s each on 32 vCPUs (AMD EPYC, Intel Xeon).", "search by a learned potential (OrbMol-v2) plus a model of solvation, 3 runs (12 to 28 atoms): 37 to 333 s each on 16 vCPUs (AMD EPYC).", "relaxation of the lowest candidates by B3LYP-D4 in C-PCM water, in PySCF, 2 runs (2 to 12 atoms): 12 to 105 s each on 4 vCPUs (AMD EPYC).", "vibrations by B3LYP-D4 in C-PCM water, in PySCF, 2 runs (2 to 12 atoms): 7 to 189 s each on 4 vCPUs (AMD EPYC).", "search by a learned potential (OrbMol-v2) plus a model of solvation (2 atoms): 11 s on 4 vCPUs (AMD EPYC).", "def2-TZVPD single points in PySCF, in four functionals in SMD water, and in ωB97M-V also in C-PCM and a vacuum, 5 runs (38 atoms): 840 to 1,140 s each on 16 vCPUs (AMD EPYC, Intel Xeon).", "def2-TZVPD single points in PySCF, in four functionals in SMD water, and in ωB97M-V also in C-PCM and a vacuum, 3 runs (2 to 26 atoms): 11 to 874 s each on 4 vCPUs (AMD EPYC, Intel Xeon).", "def2-TZVPD single points in PySCF, in four functionals in SMD water, and in ωB97M-V also in C-PCM and a vacuum (28 atoms): 506 s on 8 vCPUs (AMD EPYC)."]}